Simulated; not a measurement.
{"formula": "Tl4AlF7", "space_group": "C2/m", "property": "effective masses", "method": {"name": "r²SCAN+rVV10 without spin–orbit coupling or phonons, as the bare bands' conductivity masses, averaged over each edge's carriers at 300 K", "program": "The DFT code and BoltzTraP2 26.3.1", "known_error": "Without spin–orbit coupling, masses in compounds of Tl, Pb, Bi, Po or At can be far off, and in our tests on two lead chalcogenides were about four times the measured ones or more."}, "notes": ["A carrier's mass is the harmonic mean over directions.", "The distance to the next band is the least at one k-point, among the states within 0.1 eV of the edge.", "Spin–orbit coupling on its heavy atoms can change the masses markedly.", "Coordinates of k are in the reciprocal axes of the conventional cell.", "The remaining notes are on the crystal's structure and ground state.", "Without spin–orbit coupling, the gap in r²SCAN+rVV10 of a halide of Tl or Pb is typically about 10% too narrow.", "With spin–orbit coupling a gap in r²SCAN+rVV10 is usually too narrow, so it needn't be nearer the real one than the gap without."], "caution": "The crystal's structure or ground state is in some doubt; see the notes after the results.", "structure": {"cell": {"a": 12.967, "b": 3.733, "c": 11.175, "beta": 126.47}, "sites": [["Tl", "4i", 0.2182, 0, 0.6332], ["Tl", "4i", 0.4158, 0, 0.1968], ["Al", "2a", 0, 0, 0], ["F", "2b", 0, 0.5, 0], ["F", "4i", 0.0813, 0, 0.1974], ["F", "4i", 0.148, 0, 1.022], ["F", "4i", 0.3565, 0, 0.5541]], "relaxed_in": "r²SCAN+rVV10", "starting_structure": "a calculated one from the Alexandria database"}, "values": {"electron_mass_mₑ": 0.8, "electron_masses_by_direction_mₑ": {"along b": 0.34, "at 3° from [10−1]": 1.6, "at 13° from [101]": 5.3}, "electron_density_of_states_mass_mₑ": 1.9, "effective_density_of_conduction_states_at_300_K_per_cm3": 6.7e+19, "conduction_bottom_at": "near k = (0.95, 0.47, −0.51)", "distance_to_the_next_conduction_band_eV": 0.11, "hole_mass_mₑ": 2.7, "hole_masses_by_direction_mₑ": {"at 7° from [10−1]": 2.0, "along b": 2.2, "at 3° from [101]": 7.8}, "hole_density_of_states_mass_mₑ": 7.9, "effective_density_of_valence_states_at_300_K_per_cm3": 5.6e+20, "valence_top_at": "near k = (0.92, 0.31, −0.92)", "distance_to_the_next_valence_band_eV": 0.12}, "ground_state": {"method": "r²SCAN+rVV10", "program": "dft", "energy_above_hull_meV_per_atom": 35, "magnetic_order": "none"}, "notes_on_the_results": {"notes": ["The remaining notes are on the crystal's structure and ground state.", "The crystal's relaxation moved far from the starting structure.", "The crystal's strongest bonds, judged by their lengths, formed layers before its relaxation, and now form a three-dimensional network."]}, "run_times": {"this_property": ["r²SCAN+rVV10 single point with band energies, 5 runs (12 atoms, 48 k-points): from 8 s (bands at 261 k-points) to 16 s (bands at 69 k-points) on 16 vCPUs (Intel Xeon), summing to 57 s.", "r²SCAN+rVV10 single point with band energies, 2 runs (12 atoms, 48 k-points): 9 s (bands at 2 k-points) and 22 s (bands at 27 k-points) on 4 vCPUs (Intel Xeon).", "BoltzTraP2, band interpolation and Boltzmann transport (12 atoms, 4 bands, 604 irreducible k-points): 23 s on 4 vCPUs (AMD EPYC).", "Together these used 19 vCPU-minutes."]}}